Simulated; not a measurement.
{"formula": "Gd3MnGaS7", "space_group": "P6_3", "property": "orbital make-up of the electronic states", "method": {"name": "r²SCAN, with Löwdin's projections of the states", "program": "our DFT code", "known_error": "In our tests on 61 crystals, our DFT code and VASP agreed within 0.05 eV on a centre and 1 point on a share nine times in ten, but another choice of orbitals often changes a share by 10 to 60% of itself, and typically moves a centre by 0.1 eV, or by 0.3 for an early metal's d and 0.7 for a metal's p."}, "notes": ["Our DFT code projects the states on free atoms' orbitals, made orthogonal by Löwdin's method, and our own script averages over energy, so counts and shares are approximate.", "A shell's centre is the mean energy of the middle 80% of its filled states, over all its element's atoms, and its marks are the means around their 10% and 90% points. Its count includes its share of the bonds, so a formally empty shell has one too.", "r²SCAN puts Gd's filled 4f states about 3 eV too high, and its empty ones too low.", "Energies are from the valence-band top, and states are counted down to −12 eV, or −17 for Gd 5d, Ga 4s, Ga 4p and S 3p. A shell may have gaps between its marks, so its centre is a mean and needn't be a level. Weight in a distant band can pull a mark far out, and the centre too.", "The shares of the highest filled and the lowest empty state are means over any states that are degenerate with them. Those within 0.3 eV can differ, since a flatter band nearby can outweigh that state.", "The rest of the states lies in shells that aren't named, such as most elements' outer s, or in no orbital, as between the atoms. Most metals' empty p shells aren't projected on, so their neighbours' counts and shares take in part of that weight.", "The d shell of Gd is wide enough to take in part of the neighbours' states, so its weight in the filled states can be too high.", "These states are calculated without spin–orbit coupling, which would split Gd 4f.", "The remaining notes are on the crystal's structure and ground state.", "r²SCAN can choose the wrong magnetic order, or give one to a crystal that really has none."], "caution": "The crystal's structure or ground state is in some doubt; see the notes after the results.", "values": {"filled_shells": {"Gd 5d": {"electrons_per_atom": 1.8, "centre_eV": null, "lower_mark_eV": null, "upper_mark_eV": -1.5}, "Gd 4f": {"electrons_per_atom": 7.1, "centre_eV": -5.02, "lower_mark_eV": -5.1, "upper_mark_eV": -4.9}, "Mn 3d": {"electrons_per_atom": 5.3, "centre_eV": -2.67, "lower_mark_eV": -4.3, "upper_mark_eV": -0.5}, "Ga 4s": {"electrons_per_atom": 0.9, "centre_eV": -8.14, "lower_mark_eV": -13.5, "upper_mark_eV": -4.5}, "Ga 4p": {"electrons_per_atom": 1.7, "centre_eV": null, "lower_mark_eV": null, "upper_mark_eV": -2.2}, "S 3p": {"electrons_per_atom": 4.7, "centre_eV": -2.74, "lower_mark_eV": -4.8, "upper_mark_eV": -1.2}}, "shares_within_0.3_eV_of_the_valence_band_top_percent": {"S 3p": 56, "Mn 3d": 33, "Gd 5d": 6, "Gd 4f": 1, "the rest": 3}, "shares_within_0.3_eV_of_the_conduction_band_bottom_percent": {"Gd 4f": 66, "Gd 5d": 15, "Mn 3d": 12, "S 3p": 2, "Ga 4s": 1, "the rest": 4}, "shares_of_the_highest_filled_state_percent": {"S 3p": 60, "Mn 3d": 30, "Gd 5d": 5, "Gd 4f": 2, "the rest": 3}, "shares_of_the_lowest_empty_state_percent": {"Gd 5d": 34, "Gd 4f": 29, "Mn 3d": 23, "S 3p": 5, "Ga 4s": 2, "the rest": 7}}, "structure": {"cell": {"a": 9.771, "c": 6.157}, "sites": [["Gd", "6c", 0.1519, 0.3787, 0], ["Mn", "2a", 0, 0, 0.3163], ["Ga", "2b", "1/3", "2/3", 0.4237], ["S", "2b", "1/3", "2/3", 0.7886], ["S", "6c", 0.0917, 0.5718, 0.2677], ["S", "6c", 0.1022, 0.2407, 0.5816]], "relaxed_in": "r²SCAN", "starting_structure": "a calculated one from the Materials Project"}, "ground_state": {"method": "r²SCAN", "program": "our DFT code", "energy_above_hull_meV_per_atom": 1, "magnetic_order": "antiferromagnetic"}, "notes_on_the_results": {"notes": ["Part of Gd 5d lies far down, among the s bands, which pull its lower mark down to −12.4 eV, and can pull its centre too, which comes out at −4.12 eV, so neither is given as a value.", "Part of Ga 4p lies far down, among the s bands, which pull its lower mark down to −12.6 eV, and can pull its centre too, which comes out at −6.70 eV, so neither is given as a value.", "The remaining notes are on the crystal's structure and ground state.", "Without a U, the gap in r²SCAN of a compound with moments on an open d shell can be several times too narrow."]}, "run_times": {"this_property": ["Our DFT code, r²SCAN single point with density of states (48 atoms, 36 k-points, 216-point k-mesh for the density of states, spin-polarised): 26 min on 16 vCPUs (AMD EPYC)."]}}